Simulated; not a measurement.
{"formula": "TiNi4Rh", "space_group": "P6/mmm", "property": "magnetocrystalline anisotropy and orbital moments", "method": {"name": "r²SCAN with spin–orbit coupling, in the projected form, by second variation, summed by tetrahedra", "program": "dft", "known_error": "On 20 ferromagnetic metals in our tests, given their measured structures and orders, it had the measured easy direction for 16 and the anisotropy constant within a factor of two for 10, but another order can reverse its sign. r²SCAN has no unique form for spins that can tilt. On 60 random magnets with small cells, in the DFT code but with smearing, older PAW data and coarser k-meshes, the spin–orbit part in its multicollinear form, which we trust less, differed from the projected form's by a median of 21%, and had the other sign for 6. In the projected form, second variation came within 10% of self-consistent runs for 56 of the 58 of those that had both."}, "notes": ["The anisotropy field is 2K/M, the magnetic hardness is √(K/μ₀M²), and the bound on the energy product is for a coercivity as large as that field.", "The anisotropy is for 0 K, and includes the dipolar energy. We haven't tested the orbital moments against measurements."], "caution": "The crystal's structure or ground state is in some doubt; see the notes after the results.", "structure": {"cell": {"a": 4.047, "c": 4.985}, "sites": [["Ti", "1a", 0, 0, 0], ["Ni", "4h", "1/3", "2/3", 0.2541], ["Rh", "1b", 0, 0, 0.5]], "relaxed_in": "r²SCAN", "starting_structure": "a calculated one from the Alexandria database"}, "values": {"anisotropy_constant_MJ_per_m3": 0.32, "anisotropy_energy_meV_per_magnetic_atom": 0.035, "easy_axis": "c", "direction_is_clear_of_the_k_point_error": true, "anisotropy_field_T": 3.2, "magnetic_hardness_parameter": 2.52, "bound_on_the_energy_product_kJ_per_m3": 12, "spin_magnetisation_T": 0.25, "orbital_moments_μB": {"spins along c": {"Ti": -0.006, "Ni": 0.031, "Rh": -0.001}, "spins along a": {"Ti": -0.003, "Ni": 0.026, "Rh": 0.009}}}, "ground_state": {"method": "r²SCAN", "program": "dft", "energy_above_hull_meV_per_atom": 84, "magnetic_order": "ferromagnetic"}, "notes_on_the_results": {"notes": ["Spin–orbit coupling is added to the collinear state by second variation. In r²SCAN the spin moments within atomic spheres are Ti −0.22, Ni 0.48, Rh 0.19 μB.", "The easy axis is c. Spins at right angles to it, along a, cost 0.0350 meV per magnetic atom more, so K = 0.317 MJ/m³, to within about 0.095 from the k-points and how they are summed.", "In meV per magnetic atom, the energy along a less that along c is made of +0.0141 from spin–orbit coupling in second variation with smearing, +0.0209 from removing the smearing and +0.0001 from the dipolar fields between the atoms (without a sample's shape). Half the change in each element's spin–orbit energy is Ti +0.0008, Ni −0.0016, Rh +0.0133. That splits what two elements cause together equally between them, and would add up to the first part if second order were exact. The shares leave out what removing the smearing adds, so they are at best a rough guide to which element causes the anisotropy.", "Orbital moments are means over a site's atoms, projected on orthogonalised (Löwdin) atomic orbitals, in second variation, and positive where parallel to the atom's spin.", "The dipolar part is summed over the spin density of the run without spin–orbit coupling. It leaves out each atom's field on itself, taking an atom to be all the points that lie nearest to it.", "In its projected form, r²SCAN sees the spin density only along the direction that is being tested, so a tilt of the spins away from that direction has no exchange field.", "The finest k-mesh has 17,496 points. The directions' energies are summed on it by tetrahedra, which have no smearing but converge more slowly with the k-mesh. The density, the spin and orbital moments and the elements' shares have a Gaussian smearing of 0.1 eV. The PAW data and the cutoff, of 528 eV, are the defaults of the DFT code.", "The remaining notes are on the crystal's structure and ground state.", "DFT often gives a metal weak moments that the real one lacks, so this one's may not be real."]}, "run_times": {"this_property": ["r²SCAN single point (6 atoms, 648 k-points, spin-polarised): 13 s on 4 vCPUs (Intel Xeon).", "NumPy and SciPy, dipolar sum over the spin density: 3 s on 4 vCPUs (Intel Xeon).", "r²SCAN single point with force-theorem magnetic anisotropy, continued from the converged state, 2 runs (6 atoms, 648 k-points, spin-polarised): 1.8 min (5,184-point k-mesh for the non-self-consistent bands) and 3.2 min (17,496-point k-mesh for the non-self-consistent bands) on 4 vCPUs (Intel Xeon).", "Together these used 21 vCPU-minutes."]}}